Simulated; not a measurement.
{"formula": "Ti2RhAuAl2", "space_group": "P-6m2", "property": "magnetic ground state among collinear orders", "method": {"name": "r²SCAN", "program": "dft", "known_error": "On metals with no moment on V to Ni or in an f shell in our tests, it told rightly whether a magnet has a net moment or is an antiferromagnet in 4 of 7, gave moments to 7 of 18 that have no magnetic order, and made weak magnets' moments several times too large. Its competing phases and elements may have used any of our builds. Put on one zero, their energies agreed within 0.13 meV per atom in nine of ten, but about one magnetic run in fifty ended in another state."}, "notes": ["The moments are spins alone, and a site's is that within a sphere whose radius is about 0.4 of its atom's shortest bond.", "The values with spin–orbit coupling rest on a further run, with no atom moved and the spins started along c. All the others leave it out.", "r²SCAN can give a metal moments that are too large, or that the real one lacks, and can choose the wrong order."], "caution": "Some of these results are doubtful; see the notes after them.", "structure": {"cell": {"a": 4.413, "c": 5.537}, "sites": [["Ti", "2g", 0, 0, 0.2308], ["Rh", "1c", "1/3", "2/3", 0], ["Au", "1f", "2/3", "1/3", 0.5], ["Al", "1d", "1/3", "2/3", 0.5], ["Al", "1e", "2/3", "1/3", 0]], "relaxed_in": "r²SCAN", "starting_structure": "a calculated one from the Open Quantum Materials Database"}, "values": {"magnetic_order": "antiferromagnetic", "kind_of_order_is_decided_in_this_method": true, "net_moment_μB_per_formula_unit": 0.0, "site_moments_μB": {"Ti": [0.48, -0.48]}, "with_spin_orbit": {"sizes_of_spin_moments_μB": {"Ti": 0.47}}, "without_it_on_the_same_k_points": {"sizes_of_spin_moments_μB": {"Ti": 0.48}}, "list_of_orders": [{"order": "the ground state's order (spins opposed in all of the Ti–Ti pairs at 3.00 Å and 2/3 at 4.41 Å)", "energy_meV_per_magnetic_atom": -16.5}, {"order": "spins opposed in all of the Ti–Ti pairs at 3.00 Å and none at 4.41 Å", "energy_meV_per_magnetic_atom": -16.1}, {"order": "spins opposed in none of the Ti–Ti pairs at 3.00 Å and 2/3 at 4.41 Å", "energy_meV_per_magnetic_atom": -2.9}, {"order": "parallel spins", "energy_meV_per_magnetic_atom": 0}]}, "ground_state": {"method": "r²SCAN", "program": "dft", "energy_above_hull_meV_per_atom": 57}, "notes_on_the_results": {"notes": ["By their coarse meshes of k-points, the list's energies can be several meV off.", "Spins are parallel out to 2.56 Å, and opposed in all of the Ti–Ti pairs at 2.98 Å. The spins form (101) layers 1.4 to 1.7 Å apart, two up and two down.", "This is the lowest state found from nine collinear starts. The list's distances and energies, per Ti, are from rougher runs with fewer k-points, on the structure relaxed from parallel spins. With the two compared states relaxed and with the full k-points, this state lies 17.0 meV per Ti below parallel spins. The list leaves out the state without moments, which lies at +39."]}}